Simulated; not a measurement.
{"formula": "Zr3Al", "space_group": "Pm-3m", "property": "the elastic constants, and the bulk, shear and Young's moduli", "method": {"name": "small strains, starting from the crystal as relaxed in revTPSS", "program": "VASP 6.6.1", "run_in": "revTPSS", "as_run": ["VASP strained the relaxed crystal, in revTPSS."], "in_general": "The cell is strained slightly along each independent direction, its atoms are relaxed, and the elastic constants are read from the stresses, in the ground state's own method and magnetic order. The moduli are Hill's means for a dense polycrystal at 0 K. They say how a perfect crystal gives at first, and nothing of when it yields or breaks. Our DFT code, VASP or ABINIT gives the forces and stresses, and our own scripts fit the constants to them. Outside our DFT code they also relax the atoms, and they correct VASP's stress for its cutoff."}, "notes": ["VASP strained the relaxed crystal, in revTPSS."], "structure": {"cell": {"a": 4.348}, "sites": [["Zr", "3c", 0, 0.5, 0.5], ["Al", "1a", 0, 0, 0]], "relaxed_in": "revTPSS", "starting_structure": "a calculated one from the Materials Project"}, "values": {"bulk_modulus_in_GPa": 107, "shear_modulus_in_GPa": 60, "Young's_modulus_in_GPa": 151}, "notes_on_the_results": {"notes": ["Elastic constants in GPa (atoms relaxed under strains of about 2%): C₁₁ = 156, C₁₂ = 81.6, C₄₄ = 82.2.", "A polycrystal, by Hill's mean: bulk modulus 107 GPa, shear modulus 59.9 GPa, Young's modulus 151 GPa, Poisson's ratio 0.26."]}, "run_times": {"this_calculation": ["The learned potential PET-OMat, finite-difference Hessian to precondition DFT's relaxation, 2 runs (4 atoms): 1 s each on 4 vCPUs (Intel Xeon).", "VASP, revTPSS relaxation in a fixed cell for the elastic constants, 2 runs (4 atoms, 17×17×17 k-mesh, 1 step): 3.9 to 4.0 min each on 16 vCPUs (AMD EPYC).", "Together these used 2.1 vCPU-hours."]}}